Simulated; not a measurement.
{"formula": "Ba2GaTaO6", "space_group": "R-3m", "property": "spin–orbit splittings at the band edges", "method": {"name": "r²SCAN with spin–orbit coupling", "program": "dft", "known_error": "In our tests on 11 semiconductors with no atom heavier than tellurium, r²SCAN's split-off energies were typically 5% under the measured ones (in Carrier and Wei, arXiv:cond-mat/0403409), while its gaps are usually too narrow, and its spin splittings have had only one test against measurement (Sakano et al., arXiv:1205.3005)."}, "notes": ["The bands, and so the gap, were made self-consistent with spin–orbit coupling, with no atom moved.", "The crystal has an inversion, which with time reversal keeps every level twofold, so no band's spins are split.", "The remaining notes are on the crystal's structure and ground state.", "In a wide-gap oxide of Ti, V, Nb, Ta, Mo or W, the gap in r²SCAN is typically 0 to 15% below the measured edge of absorption, by our tests."], "values": {"r²SCAN_gap_without_the_coupling_eV": 4.26, "r²SCAN_gap_with_the_coupling_eV": 4.21, "valence_top_at": "Γ", "conduction_bottom_at": "Γ", "valence_spin_splitting_meV": 0, "valence_spin_splitting_coefficient_α_eV_Å": 0, "conduction_spin_splitting_meV": 0, "conduction_spin_splitting_coefficient_α_eV_Å": 0}, "structure": {"cell": {"a": 5.798, "c": 28.479}, "sites": [["Ba", "6c", 0, 0, 0.1285], ["Ba", "6c", 0, 0, 0.2822], ["Ga", "6c", 0, 0, 0.4051], ["Ta", "3a", 0, 0, 0], ["Ta", "3b", 0, 0, 0.5], ["O", "18h", 0.1543, 0.8457, 0.4566], ["O", "18h", 0.1636, 0.8364, 0.0398]], "relaxed_in": "r²SCAN", "starting_structure": "a calculated one from the Alexandria database"}, "ground_state": {"method": "r²SCAN", "program": "dft", "energy_above_hull_meV_per_atom": 42, "magnetic_order": "none"}, "notes_on_the_results": {"notes": ["Without the coupling, neither edge is a threefold level that lies clear of the other bands, so no split-off energy is given.", "The remaining notes are on the crystal's structure and ground state.", "The crystal lies 42 meV per atom above another structure of this formula, one from Alexandria in space group Fm-3m."]}, "run_times": {"this_property": ["r²SCAN+SOC single point with band energies (20 atoms, 32 k-points, with a search for the band edges over many further k-points): 13 s on 16 vCPUs (AMD EPYC)."]}}